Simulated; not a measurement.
{"material": "GaN with Sc on 41.7% of the cation sites, as a (0001) film at -1% biaxial strain", "series": ["GaN with n Sc on cation sites, in a cell of 48 formula units, as a film at -1% strain: the number n changes", "GaN with 20 Sc on cation sites, in a cell of 48 formula units, as a film: the strain changes"], "method": "Plane-wave PAW DFT in our DFT code, with static nuclei, in a neutral periodic cell of 48 formula units, Ga28Sc20N48. Structures were searched with the learned potential PET-MAD, which also proposed the steps, and relaxed on r²SCAN+rVV10's forces at the k-point (¼, ¼, ¼). Values in r²SCAN, PBEsol and LDA are each relaxed again in that functional, on its own lattice, and HSE06's are single points on the r²SCAN+rVV10 structures. Energies, gaps and charges are taken on four k-points that include Γ, after a search for lower electronic states, which also tries spin in the main method, and in the others if the gap is narrow. A gap is between the last filled and the first empty level there, a defect's included. The smooth cutoff is centred at 570 eV, or 510 eV in HSE06. The film is a bulk cell with no surfaces, whose plane is held at this strain from the same composition's stress-free wurtzite phase (positive is tensile). Its height is free. The cations are in one fixed quasi-random arrangement. Coordinations are Hoppe's effective ones, with their weighted bond lengths. The dopants' and vacancies' sites aren't searched again in the reversed state, so it can differ in energy. Uniform reversal is a climbing elastic band on which the columns of atoms along c are held in step. The atoms are otherwise free. A barrier is its top over the starting state. That top wasn't tested for a second unstable direction, so a lower way may lie beside it. The polarisation is half the charge that a reversal moves along c, by Berry phases. Those phases, and the images' and the reversed state's energies, are at (¼, ¼, ¼). The steepest slope is the field along c at which the band's own path would run downhill throughout. Nothing is relaxed in a field, so it only estimates the intrinsic coercive field. Real films switch by nuclei and moving walls, at lower fields. The free path holds no atoms, and its barrier depends on the cell's size. It was searched with PET-MAD, on which its way between the saddles rests. The other methods have only the saddle that is highest in the main one.", "known_errors": ["The checks against measurements give mean differences, for r²SCAN+rVV10 unless another method is named. Our marks were set beforehand. A value's is in brackets, and changes between compositions or stresses have to be within 50% of their size, with 80% going the right way.", "The polarisation, against the remanent one of AlScN, AlBN, AlYN, AlGdN, GaScN and ZnMgO films: 7% off on 15 values (mark 10%); the changes are 37% off; 6 of 6 go the right way. This met our marks.", "The steepest slope of a uniform reversal's energy against its polarisation, in stress-free cells, against alloy films' coercive fields: 4.0 times as large on 9 values (mark 50%). This missed our marks. In clamped AlScN it's 6 times. Films switch by nuclei and moving walls.", "That slope's relative changes, against those of coercive fields: the changes are 39% off; 12 of 14 go the right way. This met our marks.", "Barriers have no measured values. Other dopants weren't checked, nor the effects of vacancies.", "VASP's r²SCAN+rVV10 differs by 1% on 6 barriers (of 228 meV per formula unit on average).", "In undoped crystals, on 24 barriers (of 409 meV per formula unit on average), the differences from the RPA are 3% for r²SCAN+rVV10, 4% for r²SCAN, 8% for PBEsol, 4% for LDA and 2% for HSE06.", "The free path is searched twice, the second time harder, and the lower sound one is kept. ", "Our DFT code warns that the Berry phases' mesh is coarse, but 2×2×4 k-points changed 7 polarisations by 0.2% at most.", "Another quasi-random arrangement of the dopants changed 12 uniform barriers by 4% on average, and 19 meV per formula unit at most."], "doubts": ["Some of these results are doubtful; see the notes after them."], "starting_state": {"r²SCAN+rVV10": {"a_A": 3.3, "c_A": 5.246, "c_over_a": 1.59, "mean_u": 0.3845, "least_and_most_buckling_of_a_column_A": [0.48, 0.68], "volume_per_cation_site_A3": 24.73, "by_element": {"Ga": {"coordination": 4.0, "bond_A": 1.958, "bader_charge_e": 1.64}, "Sc": {"coordination": 4.0, "bond_A": 2.07, "bader_charge_e": 1.88}, "N": {"coordination": 3.9, "bond_A": 1.997, "bader_charge_e": -1.74}}, "mean_stress_in_the_plane_GPa": -2.7}, "gap_eV": {"r²SCAN+rVV10": 3.16, "HSE06": 3.97}}, "uniform_reversal": {"by the layered hexagonal structure": {"motion": "Each buckled layer flattens, and buckles the other way.", "barrier_meV_per_formula_unit": {"r²SCAN+rVV10": 319.6, "r²SCAN": 325.8, "PBEsol": 300.7, "LDA": 306.1, "HSE06": 329.0}, "polarisation_uC_per_cm2": {"r²SCAN+rVV10": 117.1, "r²SCAN": 117.3, "PBEsol": 117.4, "LDA": 119.0}, "steepest_slope_as_a_field_there_and_back_MV_per_cm": {"r²SCAN+rVV10": [25.0, 24.9], "r²SCAN": [25.5, 25.3], "PBEsol": [23.4, 23.3], "LDA": [24.2, 24.0]}, "reversed_state's_energy_meV_per_formula_unit": {"r²SCAN+rVV10": -1.6, "r²SCAN": -1.4, "PBEsol": -1.3, "LDA": -1.6}, "r²SCAN+rVV10": {"anions'_mean_travel_against_the_cations_A": 1.211, "effective_charge_of_an_anion_over_that_travel_e": -2.99, "images": {"charge_switched_uC_per_cm2": [0.0, 6.3, 17.9, 37.4, 61.7, 88.3, 116.6, 145.3, 172.1, 196.6, 216.1, 227.7, 234.1], "energy_meV_per_formula_unit": [0.0, 12.6, 50.6, 119.6, 210.2, 288.0, 319.1, 287.6, 209.1, 118.0, 49.0, 11.2, -1.6], "largest_force_left_eV_per_A": 0.03}}, "top": {"r²SCAN+rVV10": {"a_A": 3.3, "c_A": 4.851, "c_over_a": 1.47, "mean_u": 0.4996, "least_and_most_buckling_of_a_column_A": [0.0, 0.01], "volume_per_cation_site_A3": 22.87, "by_element": {"Ga": {"coordination": 3.1, "bond_A": 1.861, "bader_charge_e": 1.67}, "Sc": {"coordination": 3.9, "bond_A": 2.032, "bader_charge_e": 1.87}, "N": {"coordination": 3.2, "bond_A": 1.916, "bader_charge_e": -1.75}}, "mean_stress_in_the_plane_GPa": -25.8}, "gap_eV": {"r²SCAN+rVV10": 2.33, "HSE06": 3.12}}}}, "lowest_free_path_found": {"search": "PET-MAD relaxed 10 paths, towards 1 reversed state. The one that was kept, by its r²SCAN+rVV10 top, began as the route by the layered hexagonal structure, taken by single columns. It has 22 high summits in PET-MAD, of which r²SCAN+rVV10 refined 1.", "barrier_meV_per_formula_unit": {"r²SCAN+rVV10": 79.6, "r²SCAN": 76.0, "PBEsol": 74.0, "LDA": 78.5, "HSE06": 74.3}, "r²SCAN+rVV10": {"barrier_eV_per_cell": 3.82, "barrier_over_the_lowest_uniform_one": 0.25, "columns_at_the_top": {"under a fifth of the way": 4, "on their way": 1, "over four fifths of the way": 19}}, "top": {"r²SCAN+rVV10": {"a_A": 3.3, "c_A": 5.3, "c_over_a": 1.606, "mean_u": 0.5728, "least_and_most_buckling_of_a_column_A": [-0.71, 0.68], "volume_per_cation_site_A3": 24.99, "by_element": {"Ga": {"coordination": 3.9, "bond_A": 1.947, "bader_charge_e": 1.64}, "Sc": {"coordination": 4.0, "bond_A": 2.066, "bader_charge_e": 1.88}, "N": {"coordination": 3.8, "bond_A": 1.989, "bader_charge_e": -1.74}}, "mean_stress_in_the_plane_GPa": -4.2}, "gap_eV": {"r²SCAN+rVV10": 2.74, "HSE06": 3.51}}}, "changes": {"from": "GaN with Sc on 41.7% of the cation sites, as a (0001) film at 0% biaxial strain", "the barrier to uniform reversal by the layered hexagonal structure, in meV per formula unit": {"r²SCAN+rVV10": 61.9, "r²SCAN": 59.6, "PBEsol": 60.5, "LDA": 64.0, "HSE06": 60.6, "methods_agree_on_the_sign": "yes"}, "the barrier on the lowest free path found, in meV per formula unit": {"r²SCAN+rVV10": 4.8, "r²SCAN": 5.6, "PBEsol": 4.5, "LDA": 4.5, "HSE06": 6.4, "methods_agree_on_the_sign": "yes"}, "the polarisation that reverses by the layered hexagonal structure, in μC/cm²": {"r²SCAN+rVV10": 5.7, "r²SCAN": 5.4, "PBEsol": 5.7, "LDA": 6.1, "methods_agree_on_the_sign": "yes"}}, "r²SCAN+rVV10_structure_at_the_top_by_the_layered_hexagonal_structure": {"cell_A": [[9.899, 0.0, 0.0], [0.0, 11.43, 0.0], [0.0, 0.0, 9.702]], "fractional_positions": {"Ga": "0.9999 0.0108 0.9687; 0.1611 0.2443 0.9721; 0.9921 0.0016 0.4729; 0.1605 0.2496 0.4717; 0.9906 0.1705 0.7162; 0.1552 0.4155 0.7216; 0.0031 0.6738 0.2086; 0.1676 0.9206 0.2312; 0.9911 0.4998 0.4655; 0.9970 0.6667 0.7297; 0.1624 0.9229 0.7115; 0.3360 0.1639 0.2167; 0.4924 0.4084 0.2209; 0.5080 0.2475 0.4797; 0.5027 0.7439 0.9721; 0.5041 0.9190 0.2251; 0.5077 0.9171 0.7168; 0.8339 0.2519 0.9919; 0.6782 0.0017 0.4734; 0.8331 0.2508 0.4548; 0.6768 0.1645 0.7308; 0.8354 0.4156 0.7207; 0.6644 0.4993 0.9744; 0.8377 0.9111 0.2112; 0.6703 0.4977 0.4693; 0.8344 0.7496 0.4678; 0.6766 0.6696 0.7176; 0.8392 0.9178 0.7290", "Sc": "0.0033 0.1578 0.2274; 0.1602 0.4106 0.2230; 0.9948 0.4954 0.9713; 0.1650 0.7620 0.9679; 0.1551 0.7524 0.4734; 0.3357 0.9977 0.9677; 0.5031 0.2506 0.9670; 0.3368 0.0081 0.4726; 0.3283 0.1709 0.7227; 0.5111 0.4169 0.7193; 0.3298 0.4956 0.9679; 0.3336 0.6674 0.2235; 0.3300 0.4907 0.4747; 0.5089 0.7539 0.4737; 0.3340 0.6700 0.7199; 0.6722 0.9955 0.9680; 0.6662 0.1619 0.2210; 0.8261 0.4218 0.2241; 0.8327 0.7500 0.9687; 0.6658 0.6654 0.2226", "N": "0.9986 0.9871 0.2272; 0.1774 0.2376 0.2325; 0.9950 0.1656 0.4640; 0.1481 0.4130 0.4560; 0.9990 0.0071 0.7144; 0.1482 0.2552 0.7110; 0.9956 0.1713 0.9794; 0.1626 0.4028 0.9881; 0.9964 0.5145 0.2060; 0.1620 0.7582 0.2222; 0.9874 0.6594 0.4797; 0.1580 0.9274 0.4699; 0.9964 0.5006 0.7310; 0.1566 0.7583 0.7186; 0.0043 0.6663 0.9586; 0.1573 0.9323 0.9724; 0.3379 0.0003 0.2227; 0.4911 0.2489 0.2087; 0.3353 0.1830 0.4883; 0.5124 0.4096 0.4896; 0.3358 0.9916 0.7181; 0.5146 0.2414 0.7372; 0.3233 0.1702 0.9509; 0.5061 0.4219 0.9502; 0.3365 0.4934 0.2245; 0.4985 0.7604 0.2399; 0.3311 0.6657 0.4753; 0.5144 0.9290 0.4773; 0.3207 0.4924 0.7177; 0.5153 0.7518 0.7049; 0.3380 0.6702 0.9664; 0.5033 0.9021 0.9640; 0.6727 0.9869 0.2109; 0.8364 0.2510 0.2275; 0.6702 0.1649 0.4603; 0.8324 0.4140 0.4622; 0.6734 0.0012 0.7299; 0.8311 0.2533 0.7184; 0.6775 0.1669 0.9901; 0.8196 0.4120 0.9825; 0.6458 0.4928 0.2279; 0.8415 0.7514 0.2063; 0.6793 0.6603 0.4549; 0.8342 0.9125 0.4788; 0.6837 0.5094 0.7154; 0.8353 0.7535 0.7304; 0.6590 0.6594 0.9848; 0.8495 0.9214 0.9614"}}, "notes_on_the_results": {"doubts": ["The single point of the wurtzite phase gave no value in VASP.", "The single point of the top of the route by the layered hexagonal structure gave no value in VASP.", "The single point of the free path's top gave no value in VASP."]}, "run_times": ["one route's r²SCAN+rVV10 relaxations and elastic bands in our DFT code, with starts and steps from PET-MAD (96 atoms): 1,548 s on 8 vCPUs (Intel Xeon).", "a search for paths with PET-MAD, and its r²SCAN+rVV10 saddles in our DFT code, 2 runs (96 atoms): 2,651 to 6,634 s each on 8 vCPUs (AMD EPYC).", "r²SCAN+rVV10 single points in our DFT code, with a search for lower electronic states and Bader charges (96 atoms): 926 s on 8 vCPUs (Intel Xeon).", "the phases, bands and saddle relaxed again in r²SCAN, in our DFT code, with steps from PET-MAD (96 atoms): 1,306 s on 8 vCPUs (Intel Xeon).", "r²SCAN single points in our DFT code, with a search for lower electronic states (96 atoms): 425 s on 8 vCPUs (Intel Xeon).", "the phases, bands and saddle relaxed again in PBEsol, in our DFT code, with steps from PET-MAD (96 atoms): 647 s on 8 vCPUs (Intel Xeon).", "PBEsol single points in our DFT code, with a search for lower electronic states (96 atoms): 225 s on 8 vCPUs (Intel Xeon).", "the phases, bands and saddle relaxed again in LDA, in our DFT code, with steps from PET-MAD (96 atoms): 2,481 s on 8 vCPUs (Intel Xeon).", "LDA single points in our DFT code, with a search for lower electronic states (96 atoms): 108 s on 8 vCPUs (Intel Xeon).", "HSE06 single points in our DFT code, with a search for lower electronic states (96 atoms): 791 s on 16 vCPUs (AMD EPYC).", "r²SCAN+rVV10 single points in our DFT code, with a search for lower electronic states and Berry phases (96 atoms): 1,056 s on 8 vCPUs (Intel Xeon).", "r²SCAN single points in our DFT code, with a search for lower electronic states and Berry phases (96 atoms): 523 s on 8 vCPUs (AMD EPYC).", "PBEsol single points in our DFT code, with a search for lower electronic states and Berry phases (96 atoms): 151 s on 8 vCPUs (Intel Xeon).", "LDA single points in our DFT code, with a search for lower electronic states and Berry phases (96 atoms): 196 s on 8 vCPUs (Intel Xeon)."]}